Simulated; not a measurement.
{"formula": "NiRh6Ir2", "space_group": "P-1", "property": "Mössbauer parameters", "of": {"nucleus": "193Ir"}, "method": {"name": "r²SCAN", "program": "dft", "known_error": "These runs use the DFT code's usual PAW data, as the ground state did."}, "notes": ["The hyperfine field rests on the calculated magnetic order, leaves out its orbital and dipolar parts, which can be as large, and isn't given as a value. It has hardly been tested at this nucleus, and may be several times off.", "Spin–orbit coupling is left out, which can move the gradients at and beside Ir. In our tests it moved some heavy elements' by next to nothing, and Bi's in Bi₂Se₃ by over half.", "The gradients are those of the magnetic state, whose order, uneven filling of the orbitals or slight distortion can give a site a gradient or an asymmetry that the structure's symmetry forbids.", "The remaining notes are on the crystal's structure and ground state.", "r²SCAN can give a metal moments that are too large, or that the real one lacks, and can choose the wrong order."], "caution": "The crystal's structure or ground state is in some doubt; see the notes after the results.", "values": {"sites": {"Ir": {"isomer_shift_mm_per_s": 0.69, "quadrupole_splitting_mm_per_s": -0.44, "Vzz_1e21_V_per_m2": -2.76, "asymmetry": 0.45, "Vzz_axis": "at 14° to its shortest bond (to Ni)", "contact_hyperfine_field_T": null}}}, "structure": {"cell": {"a": 4.646, "b": 4.653, "c": 6.709, "alpha": 96.59, "beta": 96.65, "gamma": 119.94}, "sites": [["Ni", "1a", 0, 0, 0], ["Rh", "2i", 0.1117, 0.4395, 0.3296], ["Rh", "2i", 0.2197, 0.2184, 0.6708], ["Rh", "2i", 0.3356, 0.6724, 0.9984], ["Ir", "2i", 0.4374, 0.1069, 0.3301]], "relaxed_in": "r²SCAN", "starting_structure": "a calculated one from the Alexandria database"}, "ground_state": {"method": "r²SCAN", "program": "dft", "energy_above_hull_meV_per_atom": 54, "magnetic_order": "ferromagnetic", "kind_of_order_is_decided_in_this_method": false}, "notes_on_the_results": {"notes": ["The parameters are for atoms at rest. Velocities are for the γ ray of 73 keV. The splitting has the sign of eQVzz, for the ground level's tabulated quadrupole moment Q of +751 mb (Stone, IAEA, INDC(NDS)-0833, 2021).", "At Ir the calculation gives a contact hyperfine field of −16.8 T, counted as positive along the crystal's net spin moment.", "By Löwdin's projections in the DFT code, Ir's d orbitals hold 7.83 electrons, and dxy + dx²−y² − (dxz + dyz)/2 − dz² is −0.06, with z along the axis of Vzz. These counts move charge from anions to cations, so they compare only between sites with like neighbours, and to about 0.03 electron. A positive imbalance makes Vzz more positive, but uneven p orbitals, which aren't counted, often outweigh it.", "The isomer shift is against Ir metal, from the density at the nucleus by a straight line that is fitted to the measured shifts of 7 sites. So few sites make the known error itself unsure, and five of them are complex ions, which we calculated in salts of our own choice.", "The remaining notes are on the crystal's structure and ground state.", "The magnetic order is undecided, since the lowest states are too close to rank with confidence."]}, "run_times": {"this_property": ["r²SCAN single point with electric field gradients (9 atoms, 3,564 k-points, spin-polarised): 4.4 min on 60 vCPUs (Intel Xeon).", "r²SCAN single point with electric field gradients on a coarser k-mesh as a check (9 atoms, 1,764 k-points, spin-polarised): 4.1 min on 16 vCPUs (Intel Xeon).", "r²SCAN single point (9 atoms, 880 k-points, spin-polarised): 3.0 min on 16 vCPUs (AMD EPYC).", "Together these used 6.3 vCPU-hours."]}}